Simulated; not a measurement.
{"formula": "La6Pt3C", "space_group": "P2_1/c", "property": "orbital make-up of the electronic states", "method": {"name": "r²SCAN, with Löwdin's projections of the states", "program": "our DFT code", "known_error": "In our tests on 61 crystals, our DFT code and VASP agreed within 0.05 eV on a centre and 1 point on a share nine times in ten, but another choice of orbitals often changes a share by 10 to 60% of itself, and typically moves a centre by 0.1 eV, or by 0.3 for an early metal's d and 0.7 for a metal's p."}, "notes": ["Our DFT code projects the states on free atoms' orbitals, made orthogonal by Löwdin's method, and our own script averages over energy, so counts and shares are approximate.", "A shell's centre is the mean energy of the middle 80% of its filled states, over all its element's atoms, and its marks are the means around their 10% and 90% points. Its count includes its share of the bonds, so a formally empty shell has one too.", "Energies are from the Fermi level, and states are counted down to −12 eV, or −17 for La 5d and C 2p. A shell may have gaps between its marks, so its centre is a mean and needn't be a level. Weight in a distant band can pull a mark far out, and the centre too.", "Densities of states are of both spins, and are converged to about 5%, except beside narrow peaks and in dips. Those at the Fermi level are averaged over about 0.1 eV, so beside a steep edge they take in its tail.", "The rest of the states lies in shells that aren't named, such as most elements' outer s, or in no orbital, as between the atoms. Most metals' empty p shells aren't projected on, so their neighbours' counts and shares take in part of that weight.", "The d shell of La is wide enough to take in part of the neighbours' states, so its weight in the filled states and at the Fermi level can be too high.", "The f shell of La is empty in the free atom, so its count is mixed in from other states, and its weight in the filled states and at the Fermi level depends much on the projection.", "These states are calculated without spin–orbit coupling, which would split Pt 5d."], "structure": {"cell": {"a": 6.998, "b": 7.586, "c": 12.545, "beta": 122.6}, "sites": [["La", "4e", 0.1301, 0.0514, 0.2657], ["La", "4e", 0.2725, 0.6695, 0.0759], ["La", "4e", 0.4024, 0.1946, 0.0633], ["Pt", "2a", 0, 0, 0], ["Pt", "4e", 0.3063, 0.0984, 0.7624], ["C", "2d", 0.5, 0, 0.5]], "relaxed_in": "r²SCAN", "starting_structure": "a calculated one from the Alexandria database"}, "values": {"filled_shells": {"La 5d": {"electrons_per_atom": 2.0, "centre_eV": -2.15, "lower_mark_eV": null, "upper_mark_eV": -0.2}, "La 4f": {"electrons_per_atom": 0.2, "centre_eV": -2.12, "lower_mark_eV": -4.0, "upper_mark_eV": -0.2}, "Pt 5d": {"electrons_per_atom": 8.9, "centre_eV": -3.52, "lower_mark_eV": -4.1, "upper_mark_eV": -3.0}, "C 2p": {"electrons_per_atom": 3.1, "centre_eV": -1.74, "lower_mark_eV": -2.8, "upper_mark_eV": -0.8}}, "states_at_the_fermi_level_per_eV_per_atom": 0.85, "mean_states_per_eV_per_atom_in_ranges_from_the_fermi_level": {"−1.5 to 0 eV": 0.55, "−0.3 to 0 eV": 0.78, "0 to 0.3 eV": 0.89, "0 to 1.5 eV": 1.13}, "shares_at_the_fermi_level_percent": {"La 5d": 70, "La 4f": 6, "Pt 5d": 4, "C 2p": 2, "the rest": 17}, "states_at_the_fermi_level_per_eV_per_atom_of_its_element": {"La 5d": 0.99, "La 4f": 0.087, "Pt 5d": 0.12, "C 2p": 0.2}}, "ground_state": {"method": "r²SCAN", "program": "our DFT code", "energy_above_hull_meV_per_atom": 55, "magnetic_order": "none"}, "notes_on_the_results": {"notes": ["Part of La 5d lies far down, among the s bands, which pull its lower mark down to −4.6 eV, so that isn't given as a value.", "Within 1.5 eV of the Fermi level the density of states, per eV and atom and averaged over about 0.1 eV, is highest (1.52) at +1.40 eV. Within 1.5 eV of the Fermi level it is lowest (0.098) at −1.30 eV."]}, "run_times": {"this_property": ["Our DFT code, r²SCAN single point with density of states (20 atoms, 100 k-points, 630-point k-mesh for the density of states): 3.9 min on 16 vCPUs (Intel Xeon)."]}}